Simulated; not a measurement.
{"formula": "BaLa2MnS5", "space_group": "I4/mcm", "property": "relaxed structure and formation energy", "method": {"name": "r²SCAN", "program": "dft", "known_error": "On compounds other than oxides and halides in our tests, it missed measured formation enthalpies by 0.06 eV per atom and volumes by 1.6% on average. Its competing phases and elements may have used any of our builds. Put on one zero, their energies agreed within 0.13 meV per atom in nine of ten, but about one magnetic run in fifty ended in another state."}, "notes": ["A learned potential took the relaxation's first steps, and DFT finished it. No distortion of lower symmetry was looked for, except any that an order of spins or orbitals brings, so the crystal may be unstable against one.", "The hull is built from a list of measured and predicted phases of these elements, in the same method. Most of those were relaxed by a learned potential and then loosely by DFT, which in a few left the potential's cell as it was.", "In our tests the cohesive energies of 22 transition metals missed by 0.4 eV per atom on average, and a compound carries its elements' errors in proportion.", "A label such as S1 counts that element's sites, in the structure's order.", "Our list of phases has no other structure of this formula, so none was compared.", "r²SCAN can choose the wrong magnetic order, or give one to a crystal that really has none."], "caution": "Some of these results are doubtful; see the notes after them.", "structure": {"cell": {"a": 8.023, "c": 13.817}, "sites": [["Ba", "4a", 0, 0, 0.25], ["La", "8h", 0.1627, 0.6627, 0], ["Mn", "4b", 0, 0.5, 0.25], ["S", "4c", 0, 0, 0], ["S", "16l", 0.1514, 0.6514, 0.3646]], "relaxed_in": "r²SCAN", "before_relaxation": {"source": "a measured one from the Crystallography Open Database", "space_group": "I4/mcm", "cell": {"a": 7.997, "c": 13.854}, "sites": [["Ba", "4a", 0, 0, 0.25], ["La", "8h", 0.1621, 0.6621, 0], ["Mn", "4b", 0, 0.5, 0.25], ["S", "4c", 0, 0, 0], ["S", "16l", 0.1522, 0.6522, 0.3645]]}}, "values": {"formation_energy_eV_per_atom": -2.219, "energy_above_hull_meV_per_atom": 0, "cohesive_energy_eV_per_atom": 5.32, "band_gap_eV": 1.59, "gap_is_direct": false, "least_direct_gap_eV": 1.86, "density_g_per_cm3": 4.71, "volume_Å3_per_atom": 24.71, "magnetic_order": "antiferromagnetic", "kind_of_order_is_decided_in_this_method": true, "net_moment_μB_per_formula_unit": 0.0, "dimensions_of_bonding": 3, "is_polar": false, "nearest_neighbours_Å": {"Mn–S": 2.34, "La–S": 2.82, "Ba–S": 3.44}, "neighbours": {"Ba": "10 S (8 at 3.44 and 2 at 3.45 Å)", "La": "8 S (2 at 2.82, 2 at 3.00 and 4 at 3.14 Å) and 1 La at 3.69 Å", "Mn": "4 S at 2.34 Å [MnS₄ tetrahedron, angles 95 to 117°]", "S1": "4 La at 3.00 Å and 2 Ba at 3.45 Å", "S2": "1 Mn at 2.34 Å, 3 La (1 at 2.82 and 2 at 3.14 Å) and 2 Ba at 3.44 Å"}, "shortest_distances_of_other_pairs_Å": {"La–Mn": 3.92}, "lowest_mixture_of_other_formulas": [{"formula": "La2S3", "space_group": "Pnma", "share_of_atoms": 0.556, "formation_energy_eV_per_atom": -2.517, "structure_is_from": "the Materials Project"}, {"formula": "BaMnS2", "space_group": "Pnma", "share_of_atoms": 0.444, "formation_energy_eV_per_atom": -1.811, "structure_is_from": "the Materials Project"}], "energy_above_that_mixture_meV_per_atom": -16}, "measured": ["Measured at an unlisted temperature: a = 7.997 Å and c = 13.854 Å (Wakeshima and Hinatsu, Journal of Solid State Chemistry 153, 330, 2000; COD 1522130). The relaxed volume is 0.4% larger. In the measured cell, the relaxed fractional coordinates put every atom within 0.01 Å of its measured place.", "The measured magnetic order is antiferromagnetic, in a collinear pattern, at 7 K, by neutron diffraction, on a powder (Wakeshima et al., Journal of Materials Chemistry, 2000).", "The measured ordered moment of its Mn atoms is 4.21 μB, at 7 K, by neutron diffraction, on a powder (Wakeshima et al., Journal of Materials Chemistry, 2000).", "The measured Néel temperature is 58.5 K, by magnetic susceptibility and specific heat, on a polycrystal (Hinatsu and Wakeshima, Journal of Solid State Chemistry, 2000).", "The measured direction of the moments is along c, at 7 K, by neutron diffraction, on a powder (Wakeshima et al., Journal of Materials Chemistry, 2000).", "A real order can be non-collinear, or repeat over a longer distance than any of the few arrangements that are calculated.", "An ordered moment that is measured by neutrons includes the orbital part, and in an antiferromagnet is lowered by zero-point fluctuations of the spins, while a calculated one is the spin within a sphere.", "Measured: volume 24.40 Å³/atom (diffraction).", "Measured: volume 24.61 Å³/atom (diffraction)."], "notes_on_the_results": {"notes": ["Through its 10 S, Ba shares faces with 8 La, edges with 4 Ba and 4 Mn, and corners with 2 Ba and 8 La. Through its 8 S, La shares faces with 4 Ba and 5 La, edges with 2 Mn, and corners with 4 Ba, 2 La and 2 Mn. Through its 4 S, Mn shares edges with 4 Ba and 4 La, and corners with 4 La.", "The formation energy is relative to bcc Ba, double hcp La, antiferromagnetic δ-Mn (lower in r²SCAN than its usual form) and orthorhombic S₈.", "The relaxed crystal is itself among the listed phases, one from the Materials Project, and the Materials Project or the COD lists a sample in its space group.", "The band gap is indirect, from Γ to the zone-boundary point k = (0, 0, 1). The least direct gap lies at the zone-boundary point k = (0, 0, 1). Here k is in the reciprocal axes of the conventional cell.", "Without a U, the gap in r²SCAN of a compound with moments on an open d shell can be several times too narrow."]}, "run_times": {"relaxation_and_ground_state": ["r²SCAN single point, 5 runs (18 atoms, spin-polarised): from 13 s (3×3×3 k-mesh) to 18 s (3×3×3 k-mesh, light settings) on 4 vCPUs (AMD EPYC), summing to 73 s.", "r²SCAN single point, 7 runs (spin-polarised): from 8 s (36 atoms, 16 k-points, light settings) to 14 s (18 atoms, 5×5×5 k-mesh) on 16 vCPUs, summing to 73 s.", "r²SCAN relaxation (18 atoms, 3×3×3 k-mesh, spin-polarised, 6 steps): 12 s on 16 vCPUs (AMD EPYC).", "r²SCAN single point with band energies, 2 runs (18 atoms, 5×5×5 k-mesh, spin-polarised): 29 s (bands at 22 k-points) and 39 s (bands at 37 k-points) on 16 vCPUs (AMD EPYC).", "Together these used 46 vCPU-minutes."]}}